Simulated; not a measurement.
{"formula": "ZrPd2Zn2", "space_group": "C2/m", "property": "Bader charges", "method": {"name": "r²SCAN, with Bader's analysis of the density", "program": "our DFT code", "known_error": "In our tests on over 100 crystals, our DFT code's and VASP's mean charges of an element differed by 0.01 e in the median, and by about 0.3 e at most, in perchlorates, where our DFT code's match a calculation with all the electrons."}, "notes": ["A Bader charge is not an oxidation state: in a salt it's usually smaller, and in an alloy it also counts how the atoms share the space.", "Our own script averages the atoms' charges, and gives any maximum of the density on a bond between two like atoms of a non-metal or metalloid to those atoms.", "Electrons between the atoms, as in an electride, count as an atom's unless the density has a maximum there."], "values": {"mean_charges_e": {"Zr": 1.63, "Pd": -0.82, "Zn": 0.01}, "mean_basin_volumes_Å3": {"Zr": 13.5, "Pd": 18.6, "Zn": 13.8}}, "structure": {"cell": {"a": 8.686, "b": 4.099, "c": 6.095, "beta": 133.77}, "sites": [["Zr", "2a", 0, 0, 0], ["Pd", "4i", 0.2082, 0, 0.7908], ["Zn", "4i", 0.4221, 0, 0.6109]], "relaxed_in": "r²SCAN", "starting_structure": "a calculated one from the Alexandria database"}, "ground_state": {"method": "r²SCAN", "program": "our DFT code", "energy_above_hull_meV_per_atom": 55, "magnetic_order": "none"}, "run_times": {"this_property": ["Our DFT code, r²SCAN single point with Bader charges (5 atoms, 1,152 k-points): 25 s on 4 vCPUs (AMD EPYC)."]}}